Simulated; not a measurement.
{"material": "amorphous In₆₉Ga₃₁ oxide", "family": "amorphous oxide semiconductors", "design": {"base": "In", "second": "Ga", "second_percent": 31, "third": null, "third_percent": 0, "fourth": null, "fourth_percent": 0}, "nominal_atomic_percent": {"Ga": 12.4, "In": 27.6, "O": 60.0}, "method": "One cell of this glass, which learned potentials quenched from the melt and DFT then relaxed. One cell's values scatter about the glass's. Springs kept the hot anions from pairing. So fast a quench leaves more disorder than a real glass has, and the composition may really crystallise or unmix. VASP then calculated the cells in r²SCAN+rVV10 at one k-point, without spin. A cell counts as relaxed if no force is over 0.15 eV/Å. A learned potential proposes how the ions follow a strain or a field, and directions in which it slides are pinned. That can leave one cell's modulus a fifth too high. The moduli are Voigt's averages, an upper bound. Neighbours are counted within 1.32 times the cation's usual distance to its three nearest anions, and their means are over the cations. The mean bond length averages each kind of bond's median. The formation energy is from the elements' crystals and molecules, whose runs had their own cutoff and k-meshes, with no correction. The electrons' responses are plain r²SCAN's. ε∞ is from our DFT code, by perturbation theory on a 3×3×3 mesh, with the cells as VASP had relaxed them. The ions' part of κ is VASP's, with Born charges from a finite field at one k-point. The spectrum is VASP's, of independent electrons on a 3×3×3 mesh, with the empty bands raised by HSE06's shift. Tauc's line is fitted where α is 30,000 to 200,000 per cm, and no gap is given where it ends well below the cells' lowest transitions. The index is at 633 nm, from our DFT code's ε∞, with that spectrum's dispersion.", "check_against_measurements": {"summary": "Against measurements on dense films and bulk glasses of oxides and oxynitrides, this method's mean error, and its root-mean-square error in a change, were: density 1% low and 5% (45 cases); Young's modulus 18% low and 21% (29 cases); index 1% high and 3% (34 cases); dielectric constant κ 3% low and 37% (76 cases); Tauc gap 13% low and 23% (31 cases, and 1 with no value). Over amorphous materials of all sorts, they were 1% high and 2% for 50 bond lengths, and 1% high and 13% for 53 coordination numbers. No formation energy or thermal conductivity was compared. Those cases had ε∞ from VASP's finite field at one k-point, so the index and κ with our DFT code's ε∞ haven't been compared with measurements.", "properties": {"density": {"bar": "met", "least_change_taken_as_resolved": "12%"}, "Young's modulus": {"bar": "missed, with an error in a change of 21% (23% among films), against a bar of 11% and 64% for predicting no change", "least_change_taken_as_resolved": "26%"}, "refractive index": {"bar": "missed, with an error in a change of 4.1% among films, against a bar of 3.5% and 19% for predicting no change", "least_change_taken_as_resolved": "7%"}, "dielectric constant κ": {"bar": "missed, with an error in a change of 37% (45% among films), against a bar of 15% and 90% for predicting no change", "least_change_taken_as_resolved": "57%"}, "mean bond length": {"bar": "missed, with an error in a change of 2.7% among films, against a bar of 2% and 22% for predicting no change", "least_change_taken_as_resolved": "4%"}, "mean coordination number": {"bar": "missed, with an error in a change of 13% (15% among films), against a bar of 10% and 69% for predicting no change", "least_change_taken_as_resolved": "17%"}}}, "atoms_in_the_cell": {"Ga": 12, "In": 28, "O": 60}, "density_g_per_cm3": 6.603, "youngs_modulus_gpa": 117.092, "mean_coordination": 5.35, "mean_bond_length_angstrom": 2.095, "formation_energy_ev_per_atom": -1.865, "static_dielectric_constant": 15.603, "refractive_index": 2.145, "bulk_modulus_gpa": 112.924, "shear_modulus_gpa": 44.113, "electronic_dielectric_constant": 4.348, "hse06_gap_between_levels_at_gamma_ev": 2.47, "failures": [], "structure_from_the_learned_potential": {"cubic_cell_side_angstrom": 10.83, "positions_angstrom": {"Ga": [[1.312, 0.936, 2.736], [6.558, 7.702, 3.531], [2.277, 0.052, 5.514], [5.406, 3.8, 9.28], [9.571, 4.796, 7.588], [3.506, 4.479, 4.234], [9.33, 1.661, 2.192], [2.519, 0.13, 0.228], [1.589, 8.239, 7.089], [8.802, 9.5, 1.45], [2.916, 8.026, 9.58], [8.492, 7.9, 6.634]], "In": [[4.351, 0.463, 8.895], [6.79, 1.489, 0.663], [5.161, 9.773, 6.148], [6.425, 5.315, 5.926], [8.905, 6.247, 2.665], [4.112, 6.326, 1.178], [4.723, 2.133, 6.042], [10.37, 9.311, 4.352], [7.671, 0.265, 4.372], [5.574, 9.213, 0.881], [3.351, 7.693, 4.519], [0.429, 4.1, 2.254], [10.124, 1.734, 10.125], [3.335, 5.468, 7.105], [9.576, 2.976, 4.978], [5.861, 7.065, 8.718], [9.747, 7.571, 9.678], [1.629, 2.616, 7.273], [6.452, 4.003, 2.924], [7.434, 9.955, 9.138], [0.926, 7.503, 1.735], [8.454, 4.599, 10.515], [10.287, 0.185, 7.253], [0.302, 5.768, 5.076], [1.345, 5.169, 10.002], [7.686, 2.221, 7.576], [4.514, 0.636, 2.854], [3.59, 3.135, 1.038]], "O": [[7.128, 6.002, 4.06], [10.714, 7.399, 3.649], [4.313, 5.937, 5.215], [10.296, 8.617, 0.649], [9.145, 3.353, 8.795], [1.739, 4.838, 3.766], [6.462, 10.67, 2.519], [0.032, 3.984, 6.426], [10.501, 5.856, 1.257], [4.004, 0.457, 4.823], [3.141, 3.579, 5.899], [7.796, 6.373, 9.484], [2.977, 9.195, 6.09], [9.365, 10.622, 2.986], [1.869, 6.768, 5.987], [8.954, 1.278, 5.97], [5.627, 9.561, 8.12], [6.765, 7.252, 6.794], [2.246, 4.271, 8.399], [5.572, 2.311, 8.075], [2.262, 6.814, 0.093], [3.269, 1.019, 7.205], [0.604, 1.283, 8.655], [6.869, 3.164, 10.23], [5.299, 8.623, 4.495], [0.896, 0.582, 0.95], [1.418, 10.29, 3.843], [3.686, 7.297, 8.036], [2.845, 1.956, 2.702], [4.371, 4.631, 10.553], [1.664, 3.81, 0.652], [8.463, 9.239, 5.336], [10.822, 2.179, 3.216], [3.719, 10.167, 1.452], [10.282, 5.569, 9.269], [4.728, 7.743, 10.384], [5.457, 2.366, 1.921], [1.095, 7.873, 8.796], [7.622, 5.007, 1.563], [8.962, 8.836, 8.193], [7.608, 8.957, 0.115], [0.281, 9.336, 6.349], [5.591, 3.606, 4.801], [9.798, 4.687, 3.8], [3.452, 1.62, 10.413], [9.631, 6.437, 6.545], [4.318, 4.677, 2.542], [9.689, 3.062, 0.865], [6.372, 0.698, 5.983], [8.029, 2.281, 3.408], [2.868, 9.875, 9.607], [5.564, 7.496, 2.04], [0.904, 1.209, 5.899], [2.777, 7.42, 2.608], [5.4, 5.065, 7.891], [8.178, 8.207, 2.737], [5.896, 0.089, 10.318], [8.726, 0.642, 0.691], [8.672, 0.705, 8.677], [8.065, 4.026, 6.465]]}}, "structure_relaxed_by_dft": {"cubic_cell_side_angstrom": 10.802, "positions_angstrom": {"Ga": [[1.317, 0.931, 2.737], [6.552, 7.692, 3.526], [2.255, 0.039, 5.511], [5.366, 3.798, 9.251], [9.541, 4.793, 7.569], [3.512, 4.444, 4.218], [9.309, 1.649, 2.196], [2.506, 0.153, 0.222], [1.602, 8.209, 7.089], [8.783, 9.489, 1.449], [2.895, 8.014, 9.571], [8.461, 7.887, 6.616]], "In": [[4.346, 0.46, 8.866], [6.79, 1.508, 0.64], [5.154, 9.703, 6.153], [6.397, 5.304, 5.907], [8.887, 6.225, 2.656], [4.112, 6.318, 1.174], [4.704, 2.109, 6.022], [10.351, 9.279, 4.335], [7.639, 0.263, 4.372], [5.571, 9.192, 0.884], [3.334, 7.67, 4.504], [0.425, 4.079, 2.244], [10.115, 1.733, 10.107], [3.313, 5.437, 7.079], [9.584, 2.942, 4.974], [5.829, 7.069, 8.689], [9.731, 7.577, 9.654], [1.618, 2.59, 7.256], [6.451, 3.986, 2.914], [7.418, 9.935, 9.123], [0.935, 7.495, 1.73], [8.441, 4.611, 10.475], [10.224, 0.148, 7.244], [0.307, 5.742, 5.058], [1.334, 5.146, 9.981], [7.659, 2.228, 7.57], [4.518, 0.627, 2.855], [3.588, 3.138, 1.047]], "O": [[7.123, 5.982, 4.052], [10.703, 7.369, 3.64], [4.307, 5.922, 5.2], [10.293, 8.618, 0.652], [9.137, 3.34, 8.78], [1.744, 4.826, 3.742], [6.459, 10.612, 2.521], [0.041, 3.976, 6.413], [10.476, 5.846, 1.233], [3.987, 0.452, 4.812], [3.119, 3.552, 5.887], [7.768, 6.375, 9.421], [2.99, 9.161, 6.085], [9.352, 10.604, 2.992], [1.862, 6.741, 5.971], [8.909, 1.271, 5.973], [5.61, 9.497, 8.128], [6.717, 7.266, 6.751], [2.234, 4.244, 8.385], [5.54, 2.297, 8.053], [2.25, 6.79, 0.101], [3.234, 1.002, 7.186], [0.596, 1.255, 8.626], [6.854, 3.175, 10.179], [5.276, 8.613, 4.464], [0.872, 0.605, 0.939], [1.431, 10.231, 3.816], [3.64, 7.277, 8.012], [2.847, 1.963, 2.709], [4.34, 4.642, 10.524], [1.648, 3.767, 0.641], [8.444, 9.231, 5.324], [0.0, 2.173, 3.228], [3.703, 10.145, 1.447], [10.25, 5.567, 9.242], [4.706, 7.742, 10.357], [5.453, 2.352, 1.911], [1.057, 7.876, 8.796], [7.604, 4.997, 1.542], [8.963, 8.852, 8.157], [7.602, 8.904, 0.108], [0.317, 9.322, 6.316], [5.554, 3.584, 4.775], [9.77, 4.662, 3.789], [3.454, 1.64, 10.374], [9.604, 6.429, 6.518], [4.326, 4.666, 2.525], [9.653, 3.056, 0.871], [6.346, 0.668, 5.996], [7.997, 2.272, 3.407], [2.848, 9.865, 9.57], [5.59, 7.458, 2.014], [0.866, 1.208, 5.863], [2.788, 7.413, 2.59], [5.376, 5.064, 7.861], [8.185, 8.191, 2.742], [5.881, 0.094, 10.3], [8.705, 0.626, 0.683], [8.636, 0.72, 8.681], [8.033, 4.025, 6.453]]}}, "run_times": ["melt and quench on the learned potential PET-MAD-S 1.6 (100 atoms): 5,705 s on 4 vCPUs (Intel Xeon).", "r²SCAN response to a field in our DFT code, 4 runs (100 atoms): 27 to 30 s each on one H100."]}